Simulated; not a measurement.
{"formula": "La6BiSe4", "space_group": "Cmcm", "property": "relaxed structure and formation energy", "method": {"name": "r²SCAN+rVV10", "program": "dft", "known_error": "On compounds with a large volume per atom in our tests, it missed measured formation enthalpies by 0.06 eV per atom and volumes by 1.7% on average. Its competing phases and elements may have used any of our builds. Put on one zero, their energies agreed within 0.13 meV per atom in nine of ten, but about one magnetic run in fifty ended in another state."}, "notes": ["A learned potential took the relaxation's first steps, and DFT finished it. No distortion of lower symmetry was looked for, except any that an order of spins or orbitals brings, so the crystal may be unstable against one.", "The values with spin–orbit coupling rest on a further run, with no atom moved and the spins started along c. All the others leave it out.", "The hull is built from a list of measured and predicted phases of these elements, in the same method. Most of those were relaxed by a learned potential and then loosely by DFT, which in a few left the potential's cell as it was.", "Without spin–orbit coupling, which lowers free atoms of Tl, Pb, Bi and Po, the cohesive energy is too high.", "The states at the Fermi level are averaged over about 0.1 eV.", "A label such as La1 counts that element's sites, in the structure's order.", "The formation energy is relative to double hcp La, rhombohedral Bi and trigonal Se.", "Our list of phases has no other structure of this formula, so none was compared."], "caution": "Some of these results are doubtful; see the notes after them.", "structure": {"cell": {"a": 4.357, "b": 14.106, "c": 21.856}, "sites": [["La", "4a", 0, 0, 0], ["La", "4c", 0, 0.1615, 0.25], ["La", "8f", 0, 0.2677, 0.5914], ["La", "8f", 0, 0.4534, 0.1613], ["Bi", "4c", 0, 0.8336, 0.25], ["Se", "8f", 0, 0.0908, 0.123], ["Se", "8f", 0, 0.3597, 0.0367]], "relaxed_in": "r²SCAN+rVV10", "before_relaxation": {"source": "a calculated one from the Alexandria database", "space_group": "Cmcm", "cell": {"a": 4.361, "b": 14.153, "c": 21.994}, "sites": [["La", "4a", 0, 0, 0], ["La", "4c", 0, 0.1586, 0.25], ["La", "8f", 0, 0.2713, 0.5887], ["La", "8f", 0, 0.4529, 0.1607], ["Bi", "4c", 0, 0.8338, 0.25], ["Se", "8f", 0, 0.0899, 0.1232], ["Se", "8f", 0, 0.3599, 0.038]]}}, "values": {"formation_energy_eV_per_atom": -1.859, "energy_above_hull_meV_per_atom": 48, "cohesive_energy_eV_per_atom": 5.38, "band_gap_eV": 0.0, "states_at_fermi_level_per_eV_per_atom": 0.69, "unenhanced_sommerfeld_coefficient_mJ_per_K2_per_mol_of_atoms": 1.63, "density_g_per_cm3": 6.72, "volume_Å3_per_atom": 30.53, "magnetic_order": "antiferromagnetic", "kind_of_order_is_decided_in_this_method": true, "net_moment_μB_per_formula_unit": 0.0, "formation_energy_with_spin_orbit_eV_per_atom": -1.856, "band_gap_with_spin_orbit_eV": 0.0, "states_at_fermi_level_with_spin_orbit_per_eV_per_atom": 0.69, "dimensions_of_bonding": 3, "is_polar": false, "nearest_neighbours_Å": {"La–Se": 2.95, "La–Bi": 3.26}, "neighbours": {"La1": "6 Se (2 at 2.98 and 4 at 3.05 Å) [LaSe₆ octahedron]", "La2": "2 Se at 2.95 Å (140° apart) and 2 Bi at 3.26 Å [LaSe₂Bi₂, with angles of 84, 105 and 140°]", "La3": "5 Se (2 at 3.03, 2 at 3.07 and 1 at 3.09 Å) and 1 Bi at 3.75 Å [LaSe₅ square pyramid]", "La4": "3 Se at 3.03 Å, 2 Bi at 3.37 Å and 1 La at 3.88 Å", "Bi": "8 La (2 at 3.26, 4 at 3.37 and 2 at 3.75 Å)", "Se1": "6 La (1 at 2.95, 1 at 2.98 and 4 at 3.03 Å)", "Se2": "6 La at 3.03 to 3.09 Å"}, "lowest_mixture_of_other_formulas": [{"formula": "LaSe", "space_group": "Fm-3m", "share_of_atoms": 0.727, "formation_energy_eV_per_atom": -2.274, "structure_is_from": "the Materials Project"}, {"formula": "La2Bi", "space_group": "I4/mmm", "share_of_atoms": 0.273, "formation_energy_eV_per_atom": -0.93, "structure_is_from": "the Materials Project"}], "energy_above_that_mixture_meV_per_atom": 48}, "notes_on_the_results": {"notes": ["Through its 2 to 6 Se, each La shares edges with 0 to 12 La, and corners with 6 to 10 La (La–Se–La 85 to 179°). That count leaves out Bi.", "DFT often gives a metal weak moments that the real one lacks, so this one's may not be real."]}, "run_times": {"relaxation_and_ground_state": ["The learned potential PET-MAD, first guess at the structure, which DFT may not use (22 atoms): 14 s on 4 vCPUs (AMD EPYC).", "r²SCAN+rVV10 single point, 23 runs: from 14 s (22 atoms, 48 k-points, light settings) to 6.0 min (44 atoms, 80 k-points, spin-polarised) on 16 vCPUs, summing to 44 min.", "r²SCAN+rVV10 relaxation, 2 runs (spin-polarised): 2.9 min (22 atoms, 54 k-points, 5 steps) and 3.4 min (44 atoms, 80 k-points, 4 steps) on 16 vCPUs.", "r²SCAN+rVV10 single point with band energies (44 atoms, 80 k-points, bands at 66 k-points, spin-polarised): 4.2 min on 16 vCPUs (AMD EPYC).", "r²SCAN+rVV10 single point with density of states (44 atoms, 24 k-points, 192-point k-mesh for the density of states, spin-polarised): 3.6 min on 16 vCPUs (Intel Xeon).", "r²SCAN+rVV10+SOC single point with density of states (44 atoms, 24 k-points, 192-point k-mesh for the density of states): 27 min on 16 vCPUs (Intel Xeon).", "Together these used 23 vCPU-hours."]}}